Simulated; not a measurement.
{"formula": "ZrCuInGa", "space_group": "Pmmm", "property": "orbital make-up of the electronic states", "method": {"name": "r²SCAN, with Löwdin's projections of the states", "program": "our DFT code", "known_error": "In our tests on 61 crystals, our DFT code and VASP agreed within 0.05 eV on a centre and 1 point on a share nine times in ten, but another choice of orbitals often changes a share by 10 to 60% of itself, and typically moves a centre by 0.1 eV, or by 0.3 for an early metal's d and 0.7 for a metal's p."}, "notes": ["Our DFT code projects the states on free atoms' orbitals, made orthogonal by Löwdin's method, and our own script averages over energy, so counts and shares are approximate.", "A shell's centre is the mean energy of the middle 80% of its filled states, over all its element's atoms, and its marks are the means around their 10% and 90% points. Its count includes its share of the bonds, so a formally empty shell has one too.", "Energies are from the Fermi level, and states are counted down to −12 eV, or −17 for Zr 4d, In 5s, In 5p, Ga 4s and Ga 4p. A shell may have gaps between its marks, so its centre is a mean and needn't be a level. Weight in a distant band can pull a mark far out, and the centre too.", "Densities of states are of both spins, and are converged to about 5%, except beside narrow peaks and in dips. Those at the Fermi level are averaged over about 0.1 eV, so beside a steep edge they take in its tail.", "The rest of the states lies in shells that aren't named, such as most elements' outer s, or in no orbital, as between the atoms. Most metals' empty p shells aren't projected on, so their neighbours' counts and shares take in part of that weight.", "These states are calculated without spin–orbit coupling, which would split In 5p."], "structure": {"cell": {"a": 3.996, "b": 4.088, "c": 4.327}, "sites": [["Zr", "1a", 0, 0, 0], ["Cu", "1d", 0.5, 0, 0.5], ["In", "1g", 0, 0.5, 0.5], ["Ga", "1f", 0.5, 0.5, 0]], "relaxed_in": "r²SCAN", "starting_structure": "a calculated one from the Alexandria database"}, "values": {"filled_shells": {"Zr 4d": {"electrons_per_atom": 3.3, "centre_eV": -2.05, "lower_mark_eV": -5.6, "upper_mark_eV": -0.4}, "Cu 3d": {"electrons_per_atom": 9.7, "centre_eV": -2.91, "lower_mark_eV": -3.6, "upper_mark_eV": -2.0}, "In 5s": {"electrons_per_atom": 1.1, "centre_eV": -6.09, "lower_mark_eV": -9.0, "upper_mark_eV": -2.1}, "In 5p": {"electrons_per_atom": 2.2, "centre_eV": -3.48, "lower_mark_eV": -7.7, "upper_mark_eV": -0.8}, "Ga 4s": {"electrons_per_atom": 1.1, "centre_eV": -6.49, "lower_mark_eV": -9.0, "upper_mark_eV": -2.5}, "Ga 4p": {"electrons_per_atom": 2.3, "centre_eV": -3.04, "lower_mark_eV": -7.1, "upper_mark_eV": -0.8}}, "states_at_the_fermi_level_per_eV_per_atom": 0.3, "mean_states_per_eV_per_atom_in_ranges_from_the_fermi_level": {"−1.5 to 0 eV": 0.58, "−0.3 to 0 eV": 0.31, "0 to 0.3 eV": 0.3, "0 to 1.5 eV": 0.3}, "shares_at_the_fermi_level_percent": {"Zr 4d": 58, "In 5p": 15, "Ga 4p": 9, "Cu 3d": 9, "In 5s": 1, "Ga 4s": 1, "the rest": 6}, "states_at_the_fermi_level_per_eV_per_atom_of_its_element": {"Zr 4d": 0.71, "Cu 3d": 0.11, "In 5s": 0.016, "In 5p": 0.18, "Ga 4s": 0.012, "Ga 4p": 0.11}}, "ground_state": {"method": "r²SCAN", "program": "our DFT code", "energy_above_hull_meV_per_atom": 61, "magnetic_order": "none"}, "notes_on_the_results": {"notes": ["Within 1.5 eV of the Fermi level the density of states, per eV and atom and averaged over about 0.1 eV, is highest (0.82) at −1.35 eV. Within 1.5 eV of the Fermi level it is lowest (0.24) at +1.10 eV."]}, "run_times": {"this_property": ["Our DFT code, r²SCAN single point with density of states (4 atoms, 648 k-points, 4,080-point k-mesh for the density of states): 35 s on 4 vCPUs (AMD EPYC)."]}}